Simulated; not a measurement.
{"formula": "ErMnO3", "space_group": "Pnma", "property": "orbital make-up of the electronic states", "method": {"name": "r²SCAN+U (U = 1.7 eV on Mn), with Löwdin's projections of the states", "program": "our DFT code", "known_error": "In our tests on eleven compounds of Cr to Ni, VASP's U, which acts on other orbitals than our DFT code's, gave the d states 1 to 9 points more of the valence edge, in one made the lowest empty state another band's, and moved the d states' centre up by up to 0.4 eV and the anion's p down by up to 0.6 in the five where those were compared, while another choice of orbitals often changes a share by 10 to 60% of itself."}, "notes": ["Our DFT code projects the states on free atoms' orbitals, made orthogonal by Löwdin's method, and our own script averages over energy, so counts and shares are approximate.", "A shell's centre is the mean energy of the middle 80% of its filled states, over all its element's atoms, and its marks are the means around their 10% and 90% points. Its count includes its share of the bonds, so a formally empty shell has one too.", "What a shell has below the lowest energy that is counted, as in the 2s bands of N, O and F, is left out, so its count can be short.", "Energies are from the valence-band top, and states are counted down to −12 eV. A shell may have gaps between its marks, so its centre is a mean and needn't be a level. Weight in a distant band can pull a mark far out, and the centre too.", "The U lowers the filled states of the shell that it acts on and raises the empty ones, so these figures depend on its size.", "The shares of the highest filled and the lowest empty state are means over any states that are degenerate with them. Those within 0.3 eV can differ, since a flatter band nearby can outweigh that state.", "The rest of the states lies in shells that aren't named, such as most elements' outer s, or in no orbital, as between the atoms. Most metals' empty p shells aren't projected on, so their neighbours' counts and shares take in part of that weight.", "The d shell of Er is wide enough to take in part of the neighbours' states, so its weight in the filled states can be too high.", "The remaining notes are on the crystal's structure and ground state.", "A real form can lie above another if it is made at high pressure or temperature. DFT can also misrank two forms, as r²SCAN puts rutile above anatase, and hcp Co above bcc.", "Er is calculated as trivalent, with its 4f electrons held in the core, so their moment and levels are left out. Its PAW file is pslibrary's, regenerated with an added f projector that was set by agreement with VASP.", "In our tests on oxides, the gap in r²SCAN with a U missed measured ones by 0.5 eV on average, and was about as often too wide as too narrow.", "r²SCAN+U can choose the wrong magnetic order, or give one to a crystal that really has none."], "caution": "The crystal's structure or ground state is in some doubt; see the notes after the results.", "values": {"filled_shells": {"Er 5d": {"electrons_per_atom": 1.2, "centre_eV": -4.49, "lower_mark_eV": -6.3, "upper_mark_eV": -2.5}, "Mn 3d": {"electrons_per_atom": 4.9, "centre_eV": -4.29, "lower_mark_eV": -6.4, "upper_mark_eV": -1.6}, "O 2p": {"electrons_per_atom": 5.0, "centre_eV": -3.93, "lower_mark_eV": -6.1, "upper_mark_eV": -2.1}}, "shares_within_0.3_eV_of_the_valence_band_top_percent": {"O 2p": 50, "Mn 3d": 42, "Er 5d": 2, "the rest": 6}, "shares_within_0.3_eV_of_the_conduction_band_bottom_percent": {"Mn 3d": 57, "O 2p": 30, "Er 5d": 3, "the rest": 10}, "shares_of_the_highest_filled_state_percent": {"O 2p": 50, "Mn 3d": 42, "Er 5d": 1, "the rest": 7}, "shares_of_the_lowest_empty_state_percent": {"Mn 3d": 59, "O 2p": 27, "Er 5d": 3, "the rest": 10}, "other_spins_edge_below_the_valence_band_top_eV": 1.73, "other_spins_edge_above_the_conduction_band_bottom_eV": 1.9, "top_and_bottom_have_opposite_spins": false}, "structure": {"cell": {"a": 5.8, "b": 7.338, "c": 5.226}, "sites": [["Er", "4c", 0.0853, 0.25, 0.4809], ["Mn", "4a", 0, 0, 0], ["O", "4c", 0.4568, 0.25, 0.6209], ["O", "8d", 0.1719, 0.5568, 0.699]], "relaxed_in": "r²SCAN+U (U = 1.7 eV on Mn)", "starting_structure": "a calculated one from the Materials Project"}, "ground_state": {"method": "r²SCAN+U", "program": "our DFT code", "energy_above_hull_meV_per_atom": 21, "magnetic_order_without_4f_moments": "ferromagnetic"}, "notes_on_the_results": {"notes": ["The remaining notes are on the crystal's structure and ground state.", "The crystal lies 21 meV per atom above another structure of this formula, a measured one (COD 2200261) in space group P6_3cm.", "The gap depends on the magnetic order: on the k-points of the final runs in r²SCAN+U, an order with opposed spins at +3.9 meV per Mn has a gap about 0.8 eV wider than the given order's.", "The electrons with a U may settle in several states, and this is the lowest that a search found in this cell."]}, "run_times": {"this_property": ["Our DFT code, r²SCAN+U single point with density of states (20 atoms, 120 k-points, 880-point k-mesh for the density of states, spin-polarised): 66 s on 16 vCPUs (AMD EPYC)."]}}